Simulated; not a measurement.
{"series": "Reduction of Ge(IV) with n × fluoride, at a net charge of −2, to Ge(II), with a proton for each electron", "what_changes": "the number of ligands, n", "about": "These values are gathered from the members' own records, and the series may have further members that aren't given here. A pair of members is compared in the methods that have both. The methods disagree on it if two put it in opposite orders, each by more than any stated margin, and it's otherwise too close to tell if one is within that margin. Signs are counted likewise. A percentage is null where the mean size is within the margin. Agreement between methods doesn't show that they're right.", "quantities": [{"quantity": "standard potential against the hydrogen electrode, in V, with 12 outer waters", "methods_and_checks": ["Single points in def2-TZVPD and SMD water, with any CCSD(T) in a local approximation (DLPNO) and near its basis limit, on B3LYP-D4's structures and vibrations of the lowest forms that a learned potential proposed, at 25 °C. Any CCSD(T) has ωB97M-V's outer waters. All methods share their arrangements, which scatter by about 6 kJ/mol a solute, so small differences between members may be chance. Against 76 potentials that were measured, or follow from measured constants, ωB97M-V's values with 12 outer waters were 0.20 V off on average (34% of their mean size), with a mean error of +0.12. The other methods' average misses were: PBE0-D3(BJ) 0.19, r²SCAN-D4 0.31, CCSD(T) 0.08 (on 12). Between like-charged cases that differ only in the ion or the ligand, the 104 changes were off by 35% of their measured mean size, and 96% of the 83 of 0.2 V or more had the right sign. Within one oxidation state, the 46 changes were off by 14% of their measured mean size, and 100% of the 35 of 0.2 V or more had the right sign. The check of ωB97M-V, whose marks were 0.3 V, 50% and 85%, was passed."], "members": [{"member": "n = 1", "note": "[GeF(OH)₅]²⁻ + 2 H⁺ + 2 e⁻ ⇌ [GeOF(OH)]²⁻ + 3 H₂O.", "ωB97M-V": -0.42, "PBE0-D3(BJ)": -0.25, "r²SCAN-D4": -0.46, "CCSD(T)": -0.22}, {"member": "n = 2", "note": "[GeF₂(OH)₄]²⁻ + 2 H⁺ + 2 e⁻ ⇌ [GeOF₂]²⁻ + 3 H₂O.", "ωB97M-V": -0.4, "PBE0-D3(BJ)": -0.26, "r²SCAN-D4": -0.43, "CCSD(T)": -0.22}], "agreement": {"margin": 0.05, "all methods": {"on_each_member's_sign": {"agree": 2, "disagree": 0}, "on_each_pair's_order": {"agree": 0, "disagree": 0, "too_close_to_tell": 1}}, "PBE0-D3(BJ) against ωB97M-V": {"on_each_member's_sign": {"agree": 2, "disagree": 0}, "on_each_pair's_order": {"agree": 0, "disagree": 0, "too_close_to_tell": 1}, "mean_difference": 0.155, "mean_absolute_difference_as_percent_of_the_mean_size": 37.8, "mean_absolute_difference_in_changes_between_members_as_percent_of_their_mean_size": null}, "r²SCAN-D4 against ωB97M-V": {"on_each_member's_sign": {"agree": 2, "disagree": 0}, "on_each_pair's_order": {"agree": 0, "disagree": 0, "too_close_to_tell": 1}, "mean_difference": -0.035, "mean_absolute_difference_as_percent_of_the_mean_size": 8.5, "mean_absolute_difference_in_changes_between_members_as_percent_of_their_mean_size": null}, "CCSD(T) against ωB97M-V": {"on_each_member's_sign": {"agree": 2, "disagree": 0}, "on_each_pair's_order": {"agree": 0, "disagree": 0, "too_close_to_tell": 1}, "mean_difference": 0.19, "mean_absolute_difference_as_percent_of_the_mean_size": 46.3, "mean_absolute_difference_in_changes_between_members_as_percent_of_their_mean_size": null}}}, {"quantity": "standard potential against the hydrogen electrode, in V, with no outer waters", "methods_and_checks": ["Single points in def2-TZVPD and SMD water, with any CCSD(T) in a local approximation (DLPNO) and near its basis limit, on B3LYP-D4's structures and vibrations of the lowest forms that a learned potential proposed, at 25 °C. Each species' form was chosen by ωB97M-V, allowing for outer waters, and so needn't be its lowest without them, or in another method. Against 76 potentials that were measured, or follow from measured constants, ωB97M-V's values with no outer waters were 0.47 V off on average (83% of their mean size), with a mean error of +0.43. The other methods' average misses were: PBE0-D3(BJ) 0.36, r²SCAN-D4 0.27, LC-ωPBE-D3(BJ) 0.44, CCSD(T) 0.29 (on 12). Between like-charged cases that differ only in the ion or the ligand, the 104 changes were off by 29% of their measured mean size, and 99% of the 83 of 0.2 V or more had the right sign. Within one oxidation state, the 46 changes were off by 18% of their measured mean size, and 100% of the 35 of 0.2 V or more had the right sign. The check of ωB97M-V, whose marks were 0.3 V, 50% and 85%, was missed."], "members": [{"member": "n = 1", "note": "[GeF(OH)₅]²⁻ + 2 H⁺ + 2 e⁻ ⇌ [GeOF(OH)]²⁻ + 3 H₂O.", "ωB97M-V": -0.42, "PBE0-D3(BJ)": -0.36, "r²SCAN-D4": -0.53, "LC-ωPBE-D3(BJ)": -0.46, "CCSD(T)": -0.23}, {"member": "n = 2", "note": "[GeF₂(OH)₄]²⁻ + 2 H⁺ + 2 e⁻ ⇌ [GeOF₂]²⁻ + 3 H₂O.", "ωB97M-V": -0.43, "PBE0-D3(BJ)": -0.38, "r²SCAN-D4": -0.55, "LC-ωPBE-D3(BJ)": -0.47, "CCSD(T)": -0.25}], "agreement": {"margin": 0.05, "all methods": {"on_each_member's_sign": {"agree": 2, "disagree": 0}, "on_each_pair's_order": {"agree": 0, "disagree": 0, "too_close_to_tell": 1}}, "PBE0-D3(BJ) against ωB97M-V": {"on_each_member's_sign": {"agree": 2, "disagree": 0}, "on_each_pair's_order": {"agree": 0, "disagree": 0, "too_close_to_tell": 1}, "mean_difference": 0.055, "mean_absolute_difference_as_percent_of_the_mean_size": 12.9, "mean_absolute_difference_in_changes_between_members_as_percent_of_their_mean_size": null}, "r²SCAN-D4 against ωB97M-V": {"on_each_member's_sign": {"agree": 2, "disagree": 0}, "on_each_pair's_order": {"agree": 0, "disagree": 0, "too_close_to_tell": 1}, "mean_difference": -0.115, "mean_absolute_difference_as_percent_of_the_mean_size": 27.1, "mean_absolute_difference_in_changes_between_members_as_percent_of_their_mean_size": null}, "LC-ωPBE-D3(BJ) against ωB97M-V": {"on_each_member's_sign": {"agree": 2, "disagree": 0}, "on_each_pair's_order": {"agree": 0, "disagree": 0, "too_close_to_tell": 1}, "mean_difference": -0.04, "mean_absolute_difference_as_percent_of_the_mean_size": 9.4, "mean_absolute_difference_in_changes_between_members_as_percent_of_their_mean_size": null}, "CCSD(T) against ωB97M-V": {"on_each_member's_sign": {"agree": 2, "disagree": 0}, "on_each_pair's_order": {"agree": 0, "disagree": 0, "too_close_to_tell": 1}, "mean_difference": 0.185, "mean_absolute_difference_as_percent_of_the_mean_size": 43.5, "mean_absolute_difference_in_changes_between_members_as_percent_of_their_mean_size": null}}}]}